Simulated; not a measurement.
{"formula": "LiSr3NbO6", "space_group": "R-3c", "property": "phonon spectrum", "method": {"name": "harmonic phonons by finite displacements in r²SCAN", "program": "The DFT code for the forces and phonopy 4.13 for the interpolation, with our own scripts for the force constants and sums", "known_error": "In our tests of r²SCAN on insulators without moments, the highest optical frequency at Γ, without any longitudinal shift, was typically 1.3% from the measured one (91 crystals) and the entropy at 298 K 1.2% (62), with nine in ten within about 6 and 4%, but one soft polar mode was 30% too low."}, "notes": ["The force constants are from frozen waves at 4 distinct wavevectors, on a superlattice that is at least 13 Å across.", "The LO–TO splitting is from Born charges and ε∞ found by perturbation theory with r²SCAN.", "The sums over the modes are given whether or not the crystal survives to each temperature, and leave out anharmonicity and thermal expansion.", "An instability between the calculated wavevectors could be missed, as could a weak one to a uniform strain.", "The Debye temperature is that of a Debye spectrum with the same mean frequency, and can lie far from the usual one, which rests on the sound waves.", "The dispersion's lines are in the reciprocal axes of the conventional cell, and run from Γ up to the wave that doubles the primitive cell. A point with * is interpolated, which is least sure for the lowest branches, and can make a real mode imaginary. At ζ = 0 the longitudinal modes have their shift for that direction.", "Wavevectors q are in the reciprocal axes of the conventional cell.", "The remaining notes are on the crystal's structure and ground state.", "In a wide-gap oxide of Ti, V, Nb, Ta, Mo or W, the gap in r²SCAN is typically 0 to 15% below the measured edge of absorption, by our tests."], "structure": {"cell": {"a": 9.802, "c": 11.17}, "sites": [["Li", "6a", 0, 0, 0.25], ["Sr", "18e", 0.3534, 0, 0.25], ["Nb", "6b", 0, 0, 0], ["O", "36f", 0.0243, 0.1763, 0.3955]], "relaxed_in": "r²SCAN", "starting_structure": "a calculated one from the Materials Project"}, "values": {"has_imaginary_modes": false, "highest_frequency_cm-1": 733, "optical_frequencies_at_gamma_cm-1": [74, 82, 82, 96, 96, 102, 102, 118, 121, 124, 138, 138, 143, 143, 148, 156, 156, 169, 169, 171, 171, 171, 182, 182, 186, 190, 196, 196, 204, 205, 212, 224, 224, 244, 244, 254, 290, 290, 300, 346, 346, 380, 380, 383, 383, 408, 408, 408, 412, 416, 449, 478, 478, 481, 537, 537, 542, 544, 544, 590, 590, 726, 727], "frequencies_at_zone_boundary_cm-1": {"q = (0, 1/2, 1)": [43, 64, 70, 78, 83, 92, 95, 98, 103, 105, 111, 116, 117, 125, 133, 138, 148, 148, 150, 159, 162, 162, 167, 179, 182, 182, 184, 187, 190, 194, 200, 203, 204, 221, 230, 232, 254, 255, 256, 292, 310, 320, 331, 355, 370, 377, 386, 388, 399, 405, 414, 419, 433, 452, 481, 494, 506, 522, 525, 547, 585, 590, 613, 659, 731, 731], "q = (1/2, 0, 1/2)": [72, 72, 81, 81, 86, 86, 95, 95, 109, 109, 112, 112, 128, 128, 131, 131, 143, 143, 153, 153, 162, 162, 174, 174, 178, 178, 183, 183, 186, 186, 200, 200, 208, 208, 242, 242, 263, 263, 282, 282, 300, 300, 354, 354, 372, 372, 391, 391, 411, 411, 411, 411, 435, 435, 492, 492, 508, 508, 542, 542, 568, 568, 643, 643, 729, 729], "q = (0, 0, 3/2)": [82, 82, 82, 82, 82, 82, 102, 102, 102, 102, 122, 122, 122, 122, 128, 128, 153, 153, 154, 154, 154, 154, 171, 171, 173, 173, 173, 173, 198, 198, 206, 206, 206, 206, 244, 244, 285, 285, 285, 285, 288, 288, 346, 346, 346, 346, 405, 405, 405, 405, 414, 414, 436, 436, 503, 503, 503, 503, 563, 563, 606, 606, 606, 606, 733, 733]}, "dispersion_cm-1": {"(ζ, 0, 0)": {"ζ = 0": [0, 0, 0, 74, 82, 82, 96, 96, 102, 103, 118, 121, 124, 138, 138, 143, 143, 148, 156, 156, 169, 169, 171, 171, 171, 182, 186, 190, 196, 196, 204, 205, 212, 219, 224, 244, 244, 250, 254, 290, 300, 323, 345, 362, 380, 380, 383, 407, 407, 408, 412, 416, 429, 449, 478, 481, 489, 537, 537, 542, 544, 590, 590, 686, 726, 727], "ζ = 3/4*": [55, 64, 75, 78, 79, 86, 93, 96, 107, 114, 114, 116, 120, 124, 130, 136, 140, 146, 153, 158, 159, 161, 162, 171, 174, 176, 178, 192, 194, 195, 201, 203, 216, 227, 234, 242, 248, 251, 274, 292, 305, 320, 342, 343, 364, 376, 385, 386, 405, 411, 414, 417, 423, 453, 487, 487, 507, 520, 526, 555, 586, 595, 614, 649, 730, 730], "ζ = 3/2": [43, 64, 70, 78, 83, 92, 95, 98, 103, 105, 111, 116, 117, 125, 133, 138, 148, 148, 150, 159, 162, 162, 167, 179, 182, 182, 184, 187, 190, 194, 200, 203, 204, 221, 230, 232, 254, 255, 256, 292, 310, 320, 331, 355, 370, 377, 386, 388, 399, 405, 414, 419, 433, 452, 481, 494, 506, 522, 525, 547, 585, 590, 613, 659, 731, 731]}, "(ζ, ζ, 0)": {"ζ = 0": [0, 0, 0, 74, 82, 82, 96, 96, 102, 103, 118, 121, 124, 138, 138, 143, 143, 148, 156, 156, 169, 169, 171, 171, 171, 182, 186, 190, 196, 196, 204, 205, 212, 219, 224, 244, 244, 250, 254, 290, 300, 323, 345, 362, 380, 380, 383, 407, 407, 408, 412, 416, 429, 449, 478, 481, 489, 537, 537, 542, 544, 590, 590, 686, 726, 727], "ζ = 1/3*": [46, 67, 74, 75, 82, 88, 96, 101, 105, 109, 117, 120, 124, 124, 130, 132, 146, 149, 150, 155, 156, 156, 168, 173, 177, 178, 181, 192, 192, 195, 201, 202, 222, 225, 228, 235, 251, 252, 255, 291, 313, 313, 345, 358, 361, 379, 382, 394, 404, 408, 413, 417, 432, 451, 482, 492, 499, 526, 528, 541, 573, 593, 607, 666, 729, 731], "ζ = 1/2": [43, 64, 70, 78, 83, 92, 95, 98, 103, 105, 111, 116, 117, 125, 133, 138, 148, 148, 150, 159, 162, 162, 167, 179, 182, 182, 184, 187, 190, 194, 200, 203, 204, 221, 230, 232, 254, 255, 256, 292, 310, 320, 331, 355, 370, 377, 386, 388, 399, 405, 414, 419, 433, 452, 481, 494, 506, 522, 525, 547, 585, 590, 613, 659, 731, 731]}, "(0, 0, ζ)": {"ζ = 0": [0, 0, 0, 82, 82, 87, 96, 96, 102, 102, 118, 121, 124, 138, 138, 143, 143, 156, 156, 158, 169, 169, 171, 171, 171, 182, 182, 186, 196, 196, 202, 204, 205, 224, 224, 244, 244, 254, 290, 290, 300, 341, 345, 345, 380, 380, 383, 383, 407, 407, 408, 412, 416, 449, 478, 478, 537, 537, 542, 544, 544, 590, 590, 671, 726, 727], "ζ = 3/4*": [61, 61, 76, 76, 78, 86, 86, 91, 111, 111, 119, 120, 120, 126, 135, 135, 135, 136, 136, 154, 160, 174, 175, 175, 179, 179, 190, 190, 192, 192, 193, 195, 211, 211, 217, 242, 262, 262, 279, 293, 293, 335, 335, 347, 373, 373, 384, 384, 400, 414, 414, 418, 422, 449, 487, 487, 514, 514, 522, 561, 561, 619, 619, 638, 727, 730], "ζ = 3/2": [82, 82, 82, 82, 82, 82, 102, 102, 102, 102, 122, 122, 122, 122, 128, 128, 153, 153, 154, 154, 154, 154, 171, 171, 173, 173, 173, 173, 198, 198, 206, 206, 206, 206, 244, 244, 285, 285, 285, 285, 288, 288, 346, 346, 346, 346, 405, 405, 405, 405, 414, 414, 436, 436, 503, 503, 503, 503, 563, 563, 606, 606, 606, 606, 733, 733]}}, "density_of_states": {"bin_width_cm-1": 40, "percent_of_modes": [0, 5, 13, 13, 16, 6, 6, 4, 3, 6, 8, 1, 5, 4, 3, 2, 1, 0, 3]}, "mean_frequency_cm-1": 283, "mean_frequency_by_element_cm-1": {"Li": 242, "Sr": 145, "Nb": 248, "O": 364}, "debye_temperature_of_the_mean_frequency_K": 543, "widest_gap_cm-1": 40, "branch_groups": [{"branches": 54, "range_cm-1": [0, 454], "kinetic_energy_percent": {"O": 46, "Sr": 33, "Li": 11, "Nb": 10}}, {"branches": 10, "range_cm-1": [478, 686], "kinetic_energy_percent": {"O": 92}}, {"branches": 2, "range_cm-1": [726, 733], "kinetic_energy_percent": {"O": 99}}], "zero_point_energy_meV_per_atom": 52.6, "vibrational_free_energy_meV_per_atom": {"50 K": 52, "100 K": 50, "200 K": 37, "298 K": 16, "600 K": -88, "1000 K": -283}, "vibrational_entropy_J_per_K_mol_atoms": {"50 K": 1.9, "100 K": 7.1, "200 K": 17.0, "298 K": 24.7, "600 K": 40.4, "1000 K": 52.7}, "isochoric_heat_capacity_J_per_K_mol_atoms": {"50 K": 4.4, "100 K": 10.7, "200 K": 17.7, "298 K": 20.8, "600 K": 23.7, "1000 K": 24.5}, "isochoric_specific_heat_at_298_K_J_per_g_K": 0.498, "mean_on_site_force_constant_N_per_m": {"Li": 32, "Sr": 129, "Nb": 469, "O": 155}, "rms_displacement_along_one_axis_at_298_K_Å": {"Li": 0.234, "Sr": 0.082, "Nb": 0.07, "O": 0.106}, "rms_displacement_along_one_axis_at_0_K_Å": {"Li": 0.122, "Sr": 0.039, "Nb": 0.034, "O": 0.064}, "rms_displacement_by_axis_at_298_K_Å": {"Li": {"c": 0.151, "perpendicular to c": 0.266}, "Sr": {"c": 0.08, "perpendicular to c": 0.082}, "Nb": {"c": 0.074, "perpendicular to c": 0.068}, "O": {"c": 0.11, "perpendicular to c": 0.104}}}, "ground_state": {"method": "r²SCAN", "program": "dft", "energy_above_hull_meV_per_atom": 0, "magnetic_order": "none"}, "notes_on_the_results": {"notes": ["The optical frequencies at Γ are without the shift of the longitudinal modes, which takes none above the highest.", "The zone's boundary is listed only where a wave doubles the cell. The softest mode there has 55% of its kinetic energy on O and 40% on Sr."]}, "run_times": {"this_property": ["r²SCAN single point, 15 runs (22 atoms, 32 k-points): 12 to 23 s each on 4 vCPUs (AMD EPYC), summing to 4.8 min.", "r²SCAN single point, 42 runs (44 atoms, 16 k-points): 9 to 22 s each on 16 vCPUs, summing to 11 min.", "r²SCAN DFPT permittivity and Born charges with their ground state (22 atoms, 32 k-points, further k-points of its own for the field's response): 15 s on 16 vCPUs (AMD EPYC).", "phonopy, phonon spectrum and thermal properties from given force constants (22 atoms): 4 s on 4 vCPUs (AMD EPYC).", "phonopy, phonon density of states from given force constants (22 atoms): 2 s on 4 vCPUs (AMD EPYC).", "phonopy, phonon dispersion from given force constants (22 atoms): 2 s on 4 vCPUs (AMD EPYC).", "Together these used 3.3 vCPU-hours."]}}